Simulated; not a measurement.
{"formula": "Cs2Co3S4", "space_group": "Ibam", "property": "dielectric response", "method": {"name": "r²SCAN finite displacements for the vibrations and the Born charges, by forces and Berry phases, and HSE06 perturbation theory for the electronic permittivity, at 0 K, in its magnetic order", "program": "dft", "known_error": "In our tests of this method on magnetic insulators in which HSE06 gave a value, most of them with a U, the electronic permittivity was typically 5% from the measured one (12 crystals, whose mean errors reached 10%), and the static one typically 7% (15, many measured at room temperature, whose mean errors reached 21%)."}, "notes": ["Perturbation theory here doesn't take r²SCAN with spin, so the electronic permittivity is HSE06's, on the same structure.", "The indices and the reflectance, at normal incidence, hold well below the gap and above the vibrations, and the polarisability is by Clausius and Mossotti's relation. A single permittivity is a mean over directions, and the single index and the reflectance follow from the mean electronic permittivity. The principal indices are listed lowest first, and the birefringence is their spread.", "Tensors have x along a and y in the plane of a and b, and a Born tensor is that of the atom at its site's listed position, with a row for each direction of the field. An element's sites are numbered in the structure's order.", "The listed frequencies are harmonic, at Γ and transverse, with each degenerate set given once. Stability away from Γ wasn't calculated.", "The remaining notes are on the crystal's structure and ground state.", "r²SCAN's large moments can open a gap in a chalcogenide or pnictide of Fe, Co or Ni that is really a metal, as FeSe is, though a real gap may also be over twice as wide.", "r²SCAN can choose the wrong magnetic order, or give one to a crystal that really has none."], "caution": "Some of these results are doubtful; see the notes after them.", "structure": {"cell": {"a": 5.679, "b": 11.233, "c": 13.86}, "sites": [["Cs", "8j", 0.2357, 0.3789, 0], ["Co", "4a", 0, 0, 0.25], ["Co", "8g", 0, 0.2656, 0.25], ["S", "16k", 0.2233, 0.133, 0.1616]], "relaxed_in": "r²SCAN", "starting_structure": "a measured one from the Crystallography Open Database"}, "values": {"static_permittivity": 8.33, "electronic_permittivity": 4.85, "ionic_permittivity": 3.48, "refractive_index": 2.2, "principal_refractive_indices": [2.014, 2.284, 2.297], "birefringence": 0.283, "reflectance_below_the_gap": 0.141, "electronic_polarisability_Å3_per_formula_unit": 29.7, "static_permittivity_tensor": [[8.79, 0, 0], [0, 8.79, 0], [0, 0, 7.4]], "electronic_permittivity_tensor": [[5.28, 0, 0], [0, 5.22, 0], [0, 0, 4.06]], "born_charges_e": [{"site": "Cs", "mean": 1.42, "tensor": [[1.18, 0.18, 0], [0.03, 1.19, 0], [0, 0, 1.9]]}, {"site": "Co1", "mean": 1.67, "tensor": [[1.43, 0, 0], [0, 3.17, 0], [0, 0, 0.4]]}, {"site": "Co2", "mean": 1.41, "tensor": [[2.26, 0, 0.41], [0, 1.46, 0], [0, 0, 0.53]]}, {"site": "S", "mean": -1.84, "tensor": [[-2.08, -0.47, 0.17], [-0.48, -2.12, -0.19], [0.16, -0.23, -1.31]]}], "infrared_active_frequencies_cm-1": [56, 58, 66, 67, 80, 87, 90, 123, 143, 151, 218, 240, 241, 296, 297, 300, 302, 303, 315], "permittivity_that_each_adds": [0.07, 0.01, 0.41, 0.39, 0.04, 0.01, 0.93, 0.0, 0.0, 0.02, 0.16, 0.12, 0.0, 0.52, 0.45, 0.01, 0.09, 0.12, 0.13], "other_optical_frequencies_cm-1": [53, 54, 54, 59, 63, 75, 75, 92, 103, 108, 114, 117, 123, 132, 133, 157, 169, 215, 223, 226, 229, 230, 279, 281, 285, 285, 293, 297, 306, 314, 314, 324], "highest_polar_longitudinal_frequency_cm-1": 348}, "ground_state": {"method": "r²SCAN", "program": "dft", "energy_above_hull_meV_per_atom": 0, "magnetic_order": "antiferromagnetic"}, "notes_on_the_results": {"notes": ["Of the 3.48 that the ions add to the mean permittivity, 0.93 comes from the vibration at 90 cm⁻¹ (kinetic energy 51% Cs, 26% Co and 22% S), 0.52 from that at 296 cm⁻¹ (66% S and 34% Co) and 0.45 from that at 297 cm⁻¹ (67% S and 33% Co). The lowest vibration that adds 0.1 or more is at 66 cm⁻¹ (58% Cs, 27% Co and 15% S), and adds 0.41. The polar vibrations' mean frequency, weighted by what each adds and taken over inverse squares, is 102 cm⁻¹. That leaves out those under 66 cm⁻¹, which together add only 0.08.", "The lowest optical vibration's kinetic energy is 92% Cs, and the highest one's 73% S and 27% Co.", "Where the gap without exact exchange is narrow or closed, as it is here, HSE06's electronic permittivity can be far off.", "The structure's symmetry forbids piezoelectricity.", "For comparison, the crystal was relaxed again and calculated wholly in PBEsol, with a U of 3.32 eV on Co. Its volume there is 2.2% smaller. Its gap on the k-mesh is then 1.30 eV. That gives a mean electronic permittivity of 6.44 and a static one of 10.2, with the lowest vibration at 52 cm⁻¹. That relaxation, and any run in PBEsol with phonons or Berry phases, count in this record's times, but not in its values.", "The remaining notes are on the crystal's structure and ground state.", "Learned potentials relaxed some other structures of this formula and put them higher, and DFT didn't calculate them, so one may still be lower.", "A non-collinear magnetic order, of which none was calculated, is likely to be lower."]}, "run_times": {"this_property": ["r²SCAN finite-difference Γ-point phonons with their ground state (18 atoms, 72 k-points, spin-polarised): 18 min on 16 vCPUs (Intel Xeon).", "r²SCAN single point with Berry-phase polarisation, 16 runs (18 atoms, 7×7×7 k-mesh, spin-polarised): 83 s to 6.3 min each on 16 vCPUs, summing to 66 min.", "HSE06 single point (18 atoms, 24 k-points, spin-polarised): 3.1 min on 16 vCPUs (Intel Xeon).", "HSE06 DFPT permittivity and Born charges with their ground state (18 atoms, 24 k-points, further k-points of its own for the field's response, spin-polarised): 26 min on 32 vCPUs (Intel Xeon).", "PBEsol+U single point, 4 runs (18 atoms, 24 k-points, spin-polarised): from 16 s (light settings) to 24 s on 4 vCPUs (AMD EPYC), summing to 78 s.", "PBEsol+U single point (18 atoms, 135 k-points, spin-polarised): 16 s on 16 vCPUs (AMD EPYC).", "PBEsol+U search for the lowest filling of the orbitals, 2 runs (18 atoms, 16 k-points, spin-polarised, light settings): 24 to 69 s each on 4 vCPUs (AMD EPYC).", "PBEsol+U relaxation (18 atoms, 24 k-points, spin-polarised, 5 steps): 17 s on 16 vCPUs (AMD EPYC).", "PBEsol+U single point with band energies, 3 runs (18 atoms, 135 k-points, spin-polarised): from 30 s (bands at 8 k-points) to 52 s (bands at 59 k-points) on 16 vCPUs (AMD EPYC), summing to 1.9 min.", "PBEsol+U DFPT Γ-point phonons, permittivity and Born charges with their ground state (18 atoms, 45 k-points, further k-points of its own for the field's response, spin-polarised): 4.9 min on 16 vCPUs (Intel Xeon).", "Together these used 39 vCPU-hours."]}}